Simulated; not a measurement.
{"formula": "K3NaFeCl6", "space_group": "C2/c", "property": "dielectric response", "method": {"name": "r²SCAN+U+rVV10 (U = 2.5 eV on Fe) finite displacements for the vibrations and the Born charges, by forces and Berry phases, and HSE06 perturbation theory for the electronic permittivity, at 0 K, in its magnetic order", "program": "dft", "known_error": "In our tests of this method on magnetic insulators in which HSE06 gave a value, most of them with a U, the electronic permittivity was typically 5% from the measured one (12 crystals, whose mean errors reached 10%), and the static one typically 7% (15, many measured at room temperature, whose mean errors reached 21%)."}, "notes": ["Perturbation theory here doesn't take r²SCAN with spin, so the electronic permittivity is HSE06's, on the same structure.", "The indices and the reflectance, at normal incidence, hold well below the gap and above the vibrations, and the polarisability is by Clausius and Mossotti's relation. A single permittivity is a mean over directions, and the single index and the reflectance follow from the mean electronic permittivity. The principal indices are listed lowest first, and the birefringence is their spread.", "Tensors have x along a and y in the plane of a and b, and a Born tensor is that of the atom at its site's listed position, with a row for each direction of the field. An element's sites are numbered in the structure's order.", "The listed frequencies are harmonic, at Γ and transverse, with each degenerate set given once. Stability away from Γ wasn't calculated.", "The remaining notes are on the crystal's structure and ground state.", "The crystal's structure is within 0.1 Å of space group R-3c.", "In our tests on five chlorides and bromides, the gap in r²SCAN with a U was up to 1.5 eV too narrow.", "r²SCAN+U+rVV10 can choose the wrong magnetic order, or give one to a crystal that really has none.", "With a U, an order of the d orbitals can distort a crystal far more than it really does."], "caution": "The crystal's structure or ground state is in some doubt; see the notes after the results.", "structure": {"cell": {"a": 11.337, "b": 11.904, "c": 8.281, "beta": 93.09}, "sites": [["K", "4e", 0, 0.1283, 0.25], ["K", "8f", 0.1914, 0.4383, 0.3727], ["Na", "4e", 0, 0.7489, 0.25], ["Fe", "4c", 0.25, 0.25, 0], ["Cl", "8f", 0.0661, 0.3555, 0.0464], ["Cl", "8f", 0.1263, 0.083, 0.9188], ["Cl", "8f", 0.2314, 0.314, 0.7084]], "relaxed_in": "r²SCAN+U+rVV10 (U = 2.5 eV on Fe)", "starting_structure": "a measured one from the Crystallography Open Database"}, "values": {"static_permittivity": 5.57, "electronic_permittivity": 2.57, "ionic_permittivity": 3.0, "refractive_index": 1.6, "principal_refractive_indices": [1.602, 1.602, 1.607], "birefringence": 0.005, "reflectance_below_the_gap": 0.054, "electronic_polarisability_Å3_per_formula_unit": 22.9, "static_permittivity_tensor": [[5.48, 0, -0.17], [0, 5.68, 0], [-0.17, 0, 5.55]], "electronic_permittivity_tensor": [[2.58, 0, 0], [0, 2.57, 0], [0, 0, 2.57]], "born_charges_e": [{"site": "K1", "mean": 1.18, "tensor": [[1.28, 0, -0.13], [0, 1.17, 0], [-0.14, 0, 1.1]]}, {"site": "K2", "mean": 1.18, "tensor": [[1.06, 0.05, -0.05], [0.06, 1.26, 0.1], [-0.04, 0.09, 1.22]]}, {"site": "Na", "mean": 1.05, "tensor": [[1.2, 0, 0.24], [0, 0.89, 0], [0.23, 0, 1.06]]}, {"site": "Fe", "mean": 2.08, "tensor": [[2.23, -0.07, 0.04], [-0.04, 2.03, 0.03], [0.04, 0.06, 1.97]]}, {"site": "Cl1", "mean": -1.12, "tensor": [[-1.38, 0.25, 0.09], [0.23, -1.02, -0.06], [0.08, -0.07, -0.94]]}, {"site": "Cl2", "mean": -1.11, "tensor": [[-1.1, -0.22, -0.1], [-0.22, -1.28, -0.11], [-0.1, -0.14, -0.96]]}, {"site": "Cl3", "mean": -1.11, "tensor": [[-0.94, 0.02, -0.02], [0, -1.0, 0.18], [-0.01, 0.17, -1.39]]}], "infrared_active_frequencies_cm-1": [81, 81, 87, 89, 93, 94, 107, 110, 111, 116, 118, 119, 132, 134, 134, 136, 142, 143, 157, 157, 164, 164, 171, 177, 180, 191, 191, 202, 216, 218, 224, 233, 233], "permittivity_that_each_adds": [0.01, 0.0, 0.04, 0.0, 0.0, 0.0, 0.0, 0.09, 0.16, 0.06, 0.05, 0.09, 0.05, 0.28, 0.22, 0.08, 0.21, 0.16, 0.01, 0.03, 0.0, 0.0, 0.01, 0.39, 0.14, 0.48, 0.0, 0.06, 0.01, 0.19, 0.05, 0.07, 0.01], "other_optical_frequencies_cm-1": [44, 62, 78, 82, 86, 95, 99, 102, 106, 109, 109, 110, 114, 115, 125, 134, 140, 151, 154, 158, 166, 169, 177, 178, 181, 195, 196, 219, 242, 245], "highest_polar_longitudinal_frequency_cm-1": 266}, "measured": ["Measured on NaK3FeCl6 (rinneite): refractive index 1.589 (at 589 nm, single listed index).", "Measured on K3NaFeCl6 (rinneite, R-3c): refractive index 1.589 (at 589 nm).", "Measured on K3NaFeCl6 (rinneite, R-3c): size of the birefringence 0.001 (single crystal, at 589 nm)."], "ground_state": {"method": "r²SCAN+U+rVV10", "program": "dft", "energy_above_hull_meV_per_atom": 0, "magnetic_order": "antiferromagnetic", "kind_of_order_is_decided_in_this_method": false}, "notes_on_the_results": {"notes": ["Of the 3.00 that the ions add to the mean permittivity, 0.48 comes from the vibration at 191 cm⁻¹ (kinetic energy 47% Cl, 28% Na and 17% Fe), 0.39 from that at 177 cm⁻¹ (48% Cl, 30% Na and 14% Fe) and 0.28 from that at 134 cm⁻¹ (52% Cl and 42% K). The lowest vibration that adds 0.1 or more is at 111 cm⁻¹ (61% K and 34% Cl), and adds 0.16. The polar vibrations' mean frequency, weighted by what each adds and taken over inverse squares, is 150 cm⁻¹.", "The lowest optical vibration's kinetic energy is 58% Cl, 22% K and 20% Na, and the highest one's 99% Cl.", "The structure's symmetry forbids piezoelectricity.", "For comparison, the crystal was relaxed again and calculated wholly in PBEsol, with a U of 3.5 eV on Fe, without dispersion forces. Its volume there is 0.7% larger. Its gap on the k-mesh is then 3.05 eV. That gives a mean electronic permittivity of 2.75 and a static one of 6.63, with the lowest vibration at 50 cm⁻¹. That relaxation, and any run in PBEsol with phonons or Berry phases, count in this record's times, but not in its values.", "The remaining notes are on the crystal's structure and ground state.", "The crystal's relaxation began in space group R-3c with 22 atoms in the primitive cell, and didn't keep that symmetry.", "The magnetic order is undecided, since the lowest states are too close to rank with confidence.", "The gap depends on the order: in r²SCAN+U+rVV10 and on the same k-points, another state, with a net moment of 4.0 μB per formula unit, has a gap that is 0.09 eV narrower."]}, "run_times": {"this_property": ["r²SCAN+U+rVV10 finite-difference Γ-point phonons with their ground state (22 atoms, 16 k-points, spin-polarised): 27 min on 16 vCPUs (AMD EPYC).", "r²SCAN+U+rVV10 single point with Berry-phase polarisation, 36 runs (22 atoms, 3×3×3 k-mesh, spin-polarised): 28 to 85 s each on 16 vCPUs, summing to 31 min.", "HSE06 single point (22 atoms, 9 k-points, spin-polarised): 15 min on 16 vCPUs (AMD EPYC).", "HSE06 DFPT permittivity and Born charges with their ground state (22 atoms, 9 k-points, further k-points of its own for the field's response, spin-polarised): 6.7 min on 32 vCPUs (AMD EPYC).", "PBEsol+U single point, 4 runs (22 atoms, spin-polarised): from 16 s (12 k-points, light settings) to 1.9 min (16 k-points) on 4 vCPUs (Intel Xeon), summing to 3.1 min.", "PBEsol+U search for the lowest filling of the orbitals, 2 runs (22 atoms, 9 k-points, spin-polarised, light settings): 39 to 41 s each on 4 vCPUs (Intel Xeon).", "PBEsol+U relaxation, 2 runs (22 atoms, spin-polarised): 31 s (16 k-points, 6 steps) and 67 s (96 k-points, 2 steps) on 16 vCPUs (AMD EPYC).", "PBEsol+U single point with band energies, 2 runs (22 atoms, 96 k-points, spin-polarised): 43 s (bands at 22 k-points) and 54 s (bands at 80 k-points) on 16 vCPUs (AMD EPYC).", "PBEsol+U DFPT Γ-point phonons, permittivity and Born charges with their ground state (22 atoms, 16 k-points, 16-point k-mesh for the field's response in a reduced basis, spin-polarised): 44 min on 16 vCPUs (AMD EPYC).", "Together these used 36 vCPU-hours."]}}